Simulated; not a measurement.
{"material": "A free film of monoclinic (P2₁/c) Hf0.5Zr0.5O2 with (011) faces, 5 layers of cations thick, at its crystal's own lattice, bare", "series": ["A free film of monoclinic (P2₁/c) Hf0.5Zr0.5O2 with (011) faces, at its crystal's own lattice, bare. What changes is the thickness.", "A free film of a compound in the phase monoclinic (P2₁/c) with (011) faces, 5 layers of cations thick, at its crystal's own lattice, bare. What changes is the compound.", "A free film of Hf0.5Zr0.5O2 with faces that come from the fluorite cube's {110}, 5 layers of cations thick, at its crystal's own lattice, bare. What changes is the phase and its face."], "method": "Plane-wave PAW DFT in VASP 6.6.1, with static nuclei and a 600 eV cutoff, on a neutral periodic film of Zr5Hf5O20 with 14 Å of vacuum and a dipole correction. It was cut from the crystal's r²SCAN+rVV10 structure (indexed on a cell of 5.107, 5.209 and 5.268 Å at 90.0°, 99.2° and 90.0°), with a face of 5.107 × 7.409 Å at 83.5°. Hf and Zr fill alternate planes, which cross the film. Energies are on a 3×1 k-mesh that is shifted off Γ. Levels are on a 2×2 one with Γ, which can miss a band's edge, and so are HSE06's energies, as differences from r²SCAN+rVV10's. One-shot HSE06 is HSE06's energy and levels on r²SCAN+rVV10's orbitals, without self-consistency. There is no vibrational energy, substrate or electrode. The learned potential PET-MAD, with an electrostatic term of ours, relaxed 948 arrangements of a face on 2 cuts between the layers of cations, with the inside held, and then 20 whole films. It also relaxed 4 starts made from the forms that like films take at another thickness or strain, in a smaller cell or in a like compound, or from its own with Hf and Zr exchanged. With steps from PET-MAD, r²SCAN+rVV10 relaxed 2 structures, and this is the lowest that keeps the phase. The others ended +0.09 eV from it. No larger cell was searched, and no other phase unless this film or a like one fell into it. Every atom was free, with no symmetry. The other functionals' values are single points on that structure and on its crystal's. By our own marks, a film keeps its phase if at most a twentieth of its middle layers' bonds break, as few are new, and as vectors they lie within 0.42 Å of the crystal's on average. A bond that moves by over 1.2 Å counts as broken.", "known_errors": ["r²SCAN+rVV10's bare surface energies, as means over Wulff shapes, against 17 measured on oxides, nearly all by calorimetry on powders: 28% off on average (our mark is 25%), and 7 are too large in size; the changes between them are 79% off (mark 50%), and 37 of 49 go the right way. This missed our marks. The measurements disagree too: monoclinic ZrO2 has 3.45 J/m² by its heat of solution (Radha et al., 2009), and 1.93 by that of adsorbing water (Drazin and Castro, 2015).", "r²SCAN+rVV10's shifts of the outer atoms, against 18 from diffraction on TiO2, Al2O3, MgO and ZnO: 64% off on average (our mark is 40%), and 12 are too large in size; 16 of 18 have the right sign. This missed our marks.", "The crystals' ionisation energies in HSE06, one-shot or self-consistent, against 9 from photoemission on oxides and GaN: 7% off on average (our mark is 10%), and 3 are too large in size; the changes between them are 71% off (mark 50%), and 24 of 27 go the right way. This missed our marks.", "A search with twice the effort, from another seed, found a lower form, by over 0.02 J/m², in 0 of 40 bare films that keep their phase. The largest gain was 0.00 J/m², or 0% of their mean surface energy.", "The records give the forms so found, but a film with no such start may have missed as much.", "In PBEsol, Quantum ESPRESSO's energies for each area differ from VASP's by 1.1% on average, in 82 of our bare films.", "On average over the 306 of our bare Hf0.5Zr0.5O2 films that had both, one-shot HSE06 differs from self-consistent HSE06 by 0.2% in the energy for each area, +0.05 eV (+0.6%) in the ionisation energy and +0.13 eV (+2.4%) in the gap."], "thickness_at_the_crystal's_density_nm": 0.92, "r²SCAN+rVV10_phase": "Of the 39 bonds that its middle has as cut, it has broken 0, and it has made 0 new. As vectors they lie 0.10 Å from the crystal's. The coordination there is 6.8. So it keeps its phase.", "energies": {"about": "The film's energy over that of its crystal, for the area of its two faces, so it's their mean.", "surface_energy_J_per_m2": {"r²SCAN+rVV10": 2.034, "r²SCAN": 1.803, "PBEsol": 1.703, "LDA": 1.94, "one-shot HSE06": 1.683, "HSE06": 1.679, "spread_as_percent_of_the_main_value": 17}, "the_compound's_usual_phase": "monoclinic (P2₁/c)", "the_film's_energy_over_that_phase's_crystal_meV_per_cation": {"r²SCAN+rVV10": 954.3, "r²SCAN": 846.0, "PBEsol": 799.4, "LDA": 910.5, "one-shot HSE06": 789.6, "HSE06": 787.9}}, "r²SCAN+rVV10_stress": {"about": "The film's stress beyond its crystal's, as the mean of its two faces. It's positive where a face would shrink, and x is along the cell's first axis.", "surface_stress_N_per_m": {"xx": -0.32, "yy": 3.72, "xy": 0.02}}, "levels_eV": {"the_top's_vacuum_over_the_bottom's": {"r²SCAN+rVV10": -0.39, "r²SCAN": -0.4, "PBEsol": -0.38, "LDA": -0.37, "HSE06": -0.42}, "about_the_edges": "Against the vacuum beside each face. The film's own edges are its last filled and first empty levels, wherever in the film they lie. The crystal's edges are those of the bulk, placed by the mean potential at the middle layers' cations, so they leave out surface states and confinement.", "the_film's_own_edges": {"r²SCAN+rVV10": {"top": {"ionisation_energy": 6.07, "electron_affinity": 2.09}, "bottom": {"ionisation_energy": 6.46, "electron_affinity": 2.48}, "gap": 3.98}, "one-shot HSE06": {"top": {"ionisation_energy": 6.85, "electron_affinity": 1.67}, "bottom": {"ionisation_energy": 7.24, "electron_affinity": 2.07}, "gap": 5.17}, "HSE06": {"top": {"ionisation_energy": 6.76, "electron_affinity": 1.71}, "bottom": {"ionisation_energy": 7.18, "electron_affinity": 2.13}, "gap": 5.06}}, "the_crystal's_edges": {"r²SCAN+rVV10": {"top": {"ionisation_energy": 6.35, "electron_affinity": 2.08}, "bottom": {"ionisation_energy": 6.74, "electron_affinity": 2.48}, "gap": 4.27}, "one-shot HSE06": {"top": {"ionisation_energy": 7.08, "electron_affinity": 1.64}, "bottom": {"ionisation_energy": 7.48, "electron_affinity": 2.03}, "gap": 5.45}, "HSE06": {"top": {"ionisation_energy": 7.01, "electron_affinity": 1.66}, "bottom": {"ionisation_energy": 7.42, "electron_affinity": 2.07}, "gap": 5.35}}}, "r²SCAN+rVV10_structure": {"about": "Coordinations are Hoppe's effective ones, with their weighted bond lengths. An anion's charge is Bader's, with its hydrogens'. A face's anions are those down to 1.2 Å under its outer layer of cations.", "space_group_within_0.05_A": "P1", "its_cut_leaves_two_like_faces": false, "the_crystal": {"coordination": 6.7, "bond_A": 2.134, "bader_charge_e": 2.66, "anions": ["4 O on 3 cations at 2.09 Å, -1.31 e", "4 O on 4 cations at 2.20 Å, -1.36 e"]}, "layers_of_cations_from_the_top": {"coordination": [5.2, 6.4, 6.8, 6.2, 4.6], "bond_A": [2.07, 2.132, 2.132, 2.118, 2.056], "bader_charge_e": [2.59, 2.65, 2.66, 2.65, 2.57]}, "spacings_between_them_A": [1.288, 2.254, 1.528, 2.05], "their_changes_from_the_crystal's_percent": [-16.2, 5.2, -0.6, -4.3], "each_face's_anions_and_any_foreign_ones_inside": {"top": ["1 O on 2 cations at 1.98 Å, -1.21 e", "4 O on 3 cations at 2.13 Å, -1.32 e"], "bottom": ["2 O on 2 cations at 2.00 Å, -1.25 e", "2 O on 3 cations at 2.20 Å, -1.33 e"]}, "cell_A": [[5.107, 0.0, 0.0], [0.842, 7.361, 0.0], [0.0, 0.0, 22.7]], "fractional_positions": {"O": "0.4108 0.4893 0.6913; 0.9864 0.1236 0.6866; 0.9089 0.6504 0.6790; 0.4020 0.8518 0.6472; 0.5642 0.1643 0.6343; 0.0710 0.3671 0.6002; 0.9633 0.8814 0.5931; 0.5982 0.5104 0.5874; 0.4778 0.9911 0.5299; 0.1060 0.6237 0.5241; 0.0048 0.1421 0.5156; 0.5038 0.3403 0.4803; 0.6524 0.6581 0.4751; 0.1577 0.8608 0.4377; 0.0422 0.3889 0.4344; 0.6757 0.9945 0.4218; 0.5434 0.4722 0.3679; 0.1896 0.1285 0.3678; 0.0176 0.6552 0.3461; 0.7874 0.1512 0.3087", "Hf": "0.7645 0.9187 0.6669; 0.2400 0.6197 0.6199; 0.8374 0.4215 0.5186; 0.3200 0.1294 0.4523; 0.9367 0.9393 0.3576", "Zr": "0.7561 0.3873 0.6661; 0.2332 0.0931 0.5997; 0.8431 0.8696 0.5024; 0.3218 0.5848 0.4341; 0.9022 0.3780 0.3482"}}, "run_times": ["a crystal's r²SCAN+rVV10 relaxation in VASP, with steps from PET-MAD (12 atoms): 255 s on 16 vCPUs (AMD EPYC).", "a search of the faces with the learned potential PET-MAD, 2 runs (30 atoms): 353 to 675 s each on 16 vCPUs (AMD EPYC).", "a film's r²SCAN+rVV10 relaxation in VASP, with steps from PET-MAD, 2 runs (30 atoms): 424 to 616 s each on 16 vCPUs (AMD EPYC).", "relaxations with the learned potential PET-MAD (30 atoms): 35 s on 8 vCPUs (AMD EPYC).", "a film's single points in VASP, in r²SCAN+rVV10, r²SCAN, PBEsol and the LDA, with Bader's charges by critic2 (30 atoms): 398 s on 16 vCPUs (AMD EPYC).", "a film's one-shot HSE06 single point in VASP, after one in r²SCAN+rVV10 (30 atoms): 319 s on 16 vCPUs (AMD EPYC).", "a film's HSE06 single point in VASP, after one in r²SCAN+rVV10 (30 atoms): 1,547 s on 32 vCPUs (AMD EPYC).", "a crystal's single points in VASP, in r²SCAN+rVV10, r²SCAN, PBEsol and the LDA, with Bader's charges by critic2 (12 atoms): 194 s on 8 vCPUs (Intel Xeon).", "a crystal's one-shot HSE06 single point in VASP, after one in r²SCAN+rVV10, 2 runs (12 atoms): 210 to 284 s each on 8 vCPUs (AMD EPYC).", "a crystal's HSE06 single point in VASP, after one in r²SCAN+rVV10, 2 runs (12 atoms): 754 to 929 s each on 32 vCPUs (AMD EPYC, Intel Xeon).", "a crystal's single points in VASP, in r²SCAN+rVV10, r²SCAN, PBEsol and the LDA, with Bader's charges by critic2 (12 atoms): 322 s on 16 vCPUs (AMD EPYC)."]}